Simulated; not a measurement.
{"formula": "Y6MgS8", "space_group": "Fm-3m", "property": "relaxed structure and formation energy", "method": {"name": "r²SCAN", "program": "dft", "known_error": "On compounds other than oxides and halides in our tests, it missed measured formation enthalpies by 0.06 eV per atom and volumes by 1.6% on average. Its competing phases and elements may have used one too. Put on one zero, their energies agreed within 0.13 meV per atom in nine of ten, but about one magnetic run in fifty ended in another state."}, "notes": ["A learned potential took the relaxation's first steps, and DFT finished it. No distortion of lower symmetry was looked for, except any that an order of spins or orbitals brings, so the crystal may be unstable against one.", "The hull is built from a list of measured and predicted phases of these elements, in the same method. Most of those were relaxed by a learned potential and then loosely by DFT, which in a few left the potential's cell as it was.", "In our tests the cohesive energies of 22 transition metals missed by 0.4 eV per atom on average, and a compound carries its elements' errors in proportion.", "The states at the Fermi level are averaged over about 0.1 eV.", "A label such as S1 counts that element's sites, in the structure's order.", "The formation energy is relative to hcp Y (ferromagnetic in r²SCAN, unlike the real metal; the moments lower that metal by about 40 meV per Y atom), hcp Mg and orthorhombic S₈.", "Our list of phases has no other structure of this formula, so none was compared."], "values": {"formation_energy_eV_per_atom": -2.264, "energy_above_hull_meV_per_atom": 0, "cohesive_energy_eV_per_atom": 5.6, "band_gap_eV": 0.0, "states_at_fermi_level_per_eV_per_atom": 0.27, "unenhanced_sommerfeld_coefficient_mJ_per_K2_per_mol_of_atoms": 0.63, "density_g_per_cm3": 4.07, "volume_Å3_per_atom": 22.12, "magnetic_order": "none", "dimensions_of_bonding": 3, "is_polar": false, "nearest_neighbours_Å": {"Mg–S": 2.64, "Y–S": 2.75}, "neighbours": {"Y": "6 S at 2.75 Å [YS₆ octahedron, angles 86 to 94°]", "Mg": "6 S at 2.64 Å [MgS₆ octahedron]", "S1": "6 Y at 2.75 Å", "S2": "1 Mg at 2.64 Å and 4 Y at 2.75 Å"}, "shortest_distances_of_other_pairs_Å": {"Y–Y": 3.89, "Y–Mg": 3.89}, "lowest_mixture_of_other_formulas": [{"formula": "Y7S8", "space_group": "Fm-3m", "share_of_atoms": 0.5, "formation_energy_eV_per_atom": -2.345, "structure_is_by_analogy": true}, {"formula": "Y5S6", "space_group": "C2/m", "share_of_atoms": 0.367, "formation_energy_eV_per_atom": -2.368, "structure_is_from": "Alexandria"}, {"formula": "MgS", "space_group": "Fm-3m", "share_of_atoms": 0.133, "formation_energy_eV_per_atom": -1.677, "structure_is_from": "the Materials Project"}], "energy_above_that_mixture_meV_per_atom": 0}, "structure": {"cell": {"a": 10.99}, "sites": [["Y", "24d", 0, 0.25, 0.25], ["Mg", "4a", 0, 0, 0], ["S", "8c", 0.25, 0.25, 0.25], ["S", "24e", 0.2405, 0, 0]], "relaxed_in": "r²SCAN", "before_relaxation": {"source": "a calculated one from the Alexandria database", "space_group": "Fm-3m", "cell": {"a": 11.022}, "sites": [["Y", "24d", 0, 0.25, 0.25], ["Mg", "4a", 0, 0, 0], ["S", "8c", 0.25, 0.25, 0.25], ["S", "24e", 0.2407, 0, 0]]}}, "notes_on_the_results": {"notes": ["Through its 6 S, Y shares edges with 8 Y and 2 Mg, and corners with 6 Y (Y–S–Y 176 to 180°). Through its 6 S, Mg shares edges with 12 Y.", "The relaxed crystal is itself among the listed phases, one from Alexandria.", "No lower state came from starting with parallel spins."]}, "run_times": {"relaxation_and_ground_state": ["The learned potential PET-MAD, first guess at the structure, which DFT may not use (15 atoms): 10 s on 4 vCPUs (AMD EPYC).", "r²SCAN single point, 5 runs (15 atoms): from 5 s (5×5×5 k-mesh, light settings) to 12 s (3×3×3 k-mesh, spin-polarised) on 4 vCPUs, summing to 39 s.", "r²SCAN relaxation (15 atoms, 5×5×5 k-mesh, 4 steps): 10 s on 4 vCPUs (Intel Xeon 6975P-C).", "r²SCAN single point with band energies (15 atoms, 5×5×5 k-mesh, bands at 47 k-points): 27 s on 4 vCPUs (Intel Xeon Platinum 8488C).", "Together these used 5.7 vCPU-minutes."]}}